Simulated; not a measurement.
{"formula": "Na3TmBi2S6", "space_group": "C2/m", "property": "relaxed structure and formation energy", "method": {"name": "r²SCAN", "program": "Our DFT code, and our DFT code for spin–orbit coupling", "known_error": "On compounds of trivalent lanthanides with 4f in the core in our tests, it missed measured volumes by 1.5% and five formation enthalpies by 0.1 eV per atom on average. Its competing phases and elements may have used any of our builds. Put on one zero, their energies agreed within 0.13 meV per atom in nine of ten, but about one magnetic run in fifty ended in another state."}, "notes": ["A learned potential took the relaxation's first steps, and DFT finished it. No distortion of lower symmetry was looked for, except any that an order of spins or orbitals brings, so the crystal may be unstable against one.", "The values with spin–orbit coupling rest on a further run, with no atom moved. All the others leave it out. In our tests on four compounds of Pb, formation energies lay 0.12 eV per atom below measured enthalpies on average without the coupling, and 0.03 below with it.", "The hull is built from a list of measured and predicted phases of these elements, in the same method. Most of those were relaxed by a learned potential and then loosely by DFT, which in a few left the potential's cell as it was.", "A label such as Na1 counts that element's sites, in the structure's order.", "Our list of phases has no other structure of this formula, so none was compared.", "Tm is calculated as trivalent, with its 4f electrons held in the core, so their moment and levels are left out. Its PAW file is pslibrary's, regenerated with an added f projector that was set by agreement with VASP.", "Without spin–orbit coupling, the gap in r²SCAN of a compound of Pb, Bi or Po can be far wider than the real one, as it is in PbTe and Bi₂Te₃.", "With spin–orbit coupling a gap in r²SCAN is usually too narrow, so it needn't be nearer the real one than the gap without."], "values": {"formation_energy_eV_per_atom": -1.301, "energy_above_hull_meV_per_atom": 2, "band_gap_eV": 2.39, "gap_is_direct": false, "least_direct_gap_eV": 2.58, "density_g_per_cm3": 5.05, "volume_Å3_per_atom": 23.24, "magnetic_order_without_4f_moments": "none", "formation_energy_with_spin_orbit_eV_per_atom": -1.239, "band_gap_with_spin_orbit_eV": 1.77, "least_direct_gap_with_spin_orbit_eV": 1.96, "dimensions_of_bonding": 3, "is_polar": false, "nearest_neighbours_Å": {"Tm–S": 2.73, "Bi–S": 2.82, "Na–S": 2.89}, "neighbours": {"Na1": "6 S (4 at 2.89 and 2 at 2.98 Å) [NaS₆ octahedron, angles 84 to 96°]", "Na2": "6 S (2 at 2.89, 2 at 2.93 and 2 at 2.95 Å) [NaS₆ octahedron, angles 83 to 95°]", "Tm": "6 S at 2.73 Å [TmS₆ octahedron]", "Bi": "6 S (4 at 2.82 and 2 at 2.83 Å) [BiS₆ octahedron, angles 85 to 93°]", "S1": "1 Tm at 2.73 Å, 2 Bi at 2.82 Å and 3 Na (2 at 2.93 and 1 at 2.98 Å)", "S2": "1 Tm at 2.73 Å, 2 Bi at 2.82 and 2.83 Å and 3 Na (2 at 2.89 and 1 at 2.95 Å)"}, "shortest_distances_of_other_pairs_Å": {"Na–Na": 3.96, "Bi–Bi": 4.0}, "lowest_mixture_of_other_formulas": [{"formula": "NaBiS2", "space_group": "R-3m", "share_of_atoms": 0.667, "formation_energy_eV_per_atom": -0.878, "structure_is_from": "the Materials Project"}, {"formula": "NaTmS2", "space_group": "R-3m", "share_of_atoms": 0.333, "formation_energy_eV_per_atom": -2.15, "structure_is_from": "the Materials Project"}], "energy_above_that_mixture_meV_per_atom": 2}, "structure": {"cell": {"a": 6.95, "b": 12.041, "c": 7.059, "beta": 109.2}, "sites": [["Na", "2a", 0, 0, 0], ["Na", "4g", 0, 0.3288, 0], ["Tm", "2d", 0, 0.5, 0.5], ["Bi", "4h", 0, 0.166, 0.5], ["S", "4i", 0.2557, 0, 0.7331], ["S", "8j", 0.2389, 0.339, 0.7332]], "relaxed_in": "r²SCAN", "before_relaxation": {"source": "a calculated one from the Alexandria database", "space_group": "C2/m", "cell": {"a": 6.986, "b": 12.107, "c": 7.131, "beta": 109.12}, "sites": [["Na", "2a", 0, 0, 0], ["Na", "4g", 0, 0.3283, 0], ["Tm", "2d", 0, 0.5, 0.5], ["Bi", "4h", 0, 0.1659, 0.5], ["S", "4i", 0.2554, 0, 0.7316], ["S", "8j", 0.2383, 0.3391, 0.7317]]}}, "notes_on_the_results": {"notes": ["Through its 6 S, each Na shares edges with 6 Na, 2 Tm and 4 Bi, and corners with 2 Tm and 4 Bi. Through its 6 S, Tm shares edges with 6 Na and 6 Bi, and corners with 6 Na. Through its 6 S, Bi shares edges with 6 Na, 3 Tm and 3 Bi, and corners with 6 Na.", "The formation energy is relative to bcc Na, hcp Tm (with weak ferromagnetic 5d moments in r²SCAN; another order or stacking of that metal may lie slightly lower), rhombohedral Bi and orthorhombic S₈.", "Formation energies here have false steps from one lanthanide to the next. The energy above the hull mostly cancels these steps. These calculations overstate the lanthanides' contraction. In our r²SCAN tests against measured cells, insulators' volumes were typically 2% too large with Pr or Nd and 1 to 2% too small with Dy to Tm, against 0.5% too large with Y, La or Lu. Tm's empty 4f level may really lie below the conduction band, and narrow the gap.", "No moments survive from a start with parallel spins.", "The band gap is indirect, from the zone-boundary point k = (0, 1, 0) to Γ. The least direct gap lies at Γ. Here k is in the reciprocal axes of the conventional cell.", "The earlier builds can't add it with PAW files that hold 4f electrons in the core. The two runs' gaps are 1.77 eV with the coupling and 2.39 eV without it, and the gap that is given adds that change to the ground state's own."]}, "run_times": {"relaxation_and_ground_state": ["The learned potential PET-OMat, first guess at the structure, which DFT may not use (12 atoms): 9 s on 4 vCPUs (AMD EPYC).", "Our DFT code, r²SCAN single point, 2 runs (12 atoms): 19 s (135 k-points) and 21 s (36 k-points, spin-polarised) on 4 vCPUs (Intel Xeon).", "Our DFT code, r²SCAN relaxation (12 atoms, 36 k-points, 5 steps): 23 s on 4 vCPUs (Intel Xeon).", "Our DFT code, r²SCAN single point with band energies (12 atoms, 36 k-points, bands at 66 k-points): 9 s on 16 vCPUs (Intel Xeon).", "Our DFT code, r²SCAN single point with band energies (12 atoms, 36 k-points, bands at 17 k-points): 19 s on 4 vCPUs (Intel Xeon).", "Our DFT code, r²SCAN single point with band energies (12 atoms, 3×3×3 k-mesh, bands at 12 k-points): 15 s on 4 vCPUs (Intel Xeon).", "Our DFT code, r²SCAN+SOC single point with band energies (12 atoms, 3×3×3 k-mesh, bands at 12 k-points, with a search for the band edges over many further k-points): 56 s on 4 vCPUs (Intel Xeon).", "Together these used 13 vCPU-minutes."]}}